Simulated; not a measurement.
{"formula": "PbBi2Po2S2", "space_group": "R-3m", "property": "spin–orbit splittings at the band edges", "method": {"name": "r²SCAN with spin–orbit coupling", "program": "dft", "known_error": "In our tests on 11 semiconductors with no atom heavier than tellurium, r²SCAN's split-off energies were typically 5% under the measured ones (in Carrier and Wei, arXiv:cond-mat/0403409), while its gaps are usually too narrow, and its spin splittings have had only one test against measurement (Sakano et al., arXiv:1205.3005)."}, "notes": ["The bands, and so the gap, were made self-consistent with spin–orbit coupling, with no atom moved.", "The crystal has an inversion, which with time reversal keeps every level twofold, so no band's spins are split.", "Coordinates of k are in the reciprocal axes of the conventional cell.", "The remaining notes are on the crystal's structure and ground state.", "Nearly all the compounds of Po from which the hull is built are copies of like elements' compounds, so a missing competing phase is likelier than usual.", "The ground state's two gaps alone don't show whether spin–orbit coupling has inverted the bands.", "Without spin–orbit coupling, the gap in r²SCAN+rVV10 of a compound of Pb, Bi or Po can be far wider than the real one, as it is in PbTe and Bi₂Te₃.", "With spin–orbit coupling a gap in r²SCAN+rVV10 is usually too narrow, unless the bands are inverted, so it needn't be nearer the real one than the gap without."], "caution": "Some of these results are doubtful; see the notes after them.", "values": {"r²SCAN_gap_without_the_coupling_eV": 0.41, "r²SCAN_gap_with_the_coupling_eV": 0.06, "valence_top_at": "near k = (0, 0.05, 0.99)", "conduction_bottom_at": "Γ", "valence_spin_splitting_meV": 0, "valence_spin_splitting_coefficient_α_eV_Å": 0, "conduction_spin_splitting_meV": 0, "conduction_spin_splitting_coefficient_α_eV_Å": 0}, "structure": {"cell": {"a": 4.291, "c": 40.824}, "sites": [["Pb", "3a", 0, 0, 0], ["Bi", "6c", 0, 0, 0.4161], ["Po", "6c", 0, 0, 0.1286], ["S", "6c", 0, 0, 0.2927]], "relaxed_in": "r²SCAN+rVV10", "starting_structure": "a calculated one, made by putting other elements into a structure from the Materials Project or the Crystallography Open Database, with its cell estimated from like compounds, by learned potentials and a fit to DFT's volumes"}, "ground_state": {"method": "r²SCAN+rVV10", "program": "dft", "energy_above_hull_meV_per_atom": 0, "magnetic_order": "none"}, "notes_on_the_results": {"notes": ["In so narrow a gap the coupling may have inverted the bands, which this calculation doesn't check.", "Without the coupling, neither edge is a threefold level that lies clear of the other bands, so no split-off energy is given."]}, "run_times": {"this_property": ["r²SCAN single point, 2 runs (7 atoms): 9 s (196 k-points) and 10 s (49 k-points) on 4 vCPUs.", "r²SCAN single point with band energies, 2 runs (7 atoms, 49 k-points): 4 s (bands at 23 k-points) and 6 s (bands at 42 k-points) on 4 vCPUs (AMD EPYC 9R45).", "r²SCAN+SOC single point with band energies (7 atoms, 49 k-points, with a search for the band edges over many further k-points): 4.3 min on 16 vCPUs (Intel Xeon).", "Together these used 70 vCPU-minutes."]}}